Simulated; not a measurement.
{"formula": "MgCdTe2", "space_group": "R3m", "property": "point defect", "of": {"defect": "Cd on Te's site", "site": ["Te", "3a", 0, 0, 0.8755]}, "method": {"name": "r²SCAN+rVV10 supercell at one k-point, searched from several starting structures in PBEsol, corrected for its size, and set against HSE06's band edges", "program": "VASP 6.6.1, with our DFT code for the band edges and the permittivity, and pydefect 0.10.1 for the correction", "known_error": "This sort of defect wasn't checked systematically, but donors' levels deeper than 0.1 eV were 0.4 eV from measured ones on average, and anion vacancies' 0.6 eV; formation energies were 0.5 eV off for Schottky and Frenkel pairs, nearly all in halides, and a like calculation of neutral oxygen vacancies was 0.8 eV off."}, "notes": ["Charges from +2 to −4 were calculated, in a supercell of 48 atoms whose images lie 12.1 Å apart. There, at one mean-value k-point, away from Γ, VASP relaxed 21 defect structures with PBEsol, and then, with r²SCAN+rVV10, the best at each charge that the defect held. A relaxation stops, often at its first step in the second functional, once it is predicted to gain under 4 meV more in the first or 8 meV in the second, and that gain is counted. One that runs out of steps may have up to 50 meV left. The size correction (after Kumagai and Oba) uses a static permittivity of 8.6 to 8.7 by axis. Of two sites it is on the one that is lowest at a charge of −4, by 1.42 eV in PBEsol. Its other charges were started only there, and on another site its levels may differ.", "The remaining notes are on the crystal's structure and ground state.", "The gap in r²SCAN+rVV10 is typically 20 to 30% too narrow, by our tests.", "With spin–orbit coupling a gap in r²SCAN+rVV10 is usually too narrow, so it needn't be nearer the real one than the gap without."], "caution": "Some of these results are doubtful; see the notes after them.", "values": {"host_band_gap_eV": 2.22, "stable_charges": [2, 1, 0, -1], "transition_levels": [{"charges": "+2/+1", "above_valence_band_eV": 0.99, "below_conduction_band_eV": 1.23}, {"charges": "+1/0", "above_valence_band_eV": 1.02, "below_conduction_band_eV": 1.19}, {"charges": "0/-1", "above_valence_band_eV": 1.96, "below_conduction_band_eV": 0.26}], "formation_energy_with_fermi_level_at_valence_band_top_eV": {"+2": 0.26, "+1": 1.25, "0": 2.27, "-1": 4.24, "-2": 6.68, "-3": 9.46}, "formation_energy_with_fermi_level_in_mid_gap_eV": 2.27, "growth_for_these_energies": {"favours_the_defect": "most", "chemical_potentials_from_elements_at_0_K_eV": {"Cd": 0.0, "Te": -1.03}, "in_equilibrium_with": ["elemental Cd", "solid MgTe from the Materials Project"]}, "opposite_growth": {"chemical_potentials_from_elements_at_0_K_eV": {"Cd": -0.94, "Te": -0.09}, "in_equilibrium_with": ["solid CdTe from the Materials Project", "solid MgTe₂ from the Materials Project"], "adds_to_formation_energy_eV": 1.89}, "unpaired_electrons": {"+2": 0, "+1": 1, "0": 0, "-1": 1}, "capture_of_a_carrier": {"charge_before": 1, "captures": "electron", "zero_phonon_line_eV": 1.19, "relaxation_energy_eV": 0.78, "mean_phonon_energy_meV": 9, "huang_rhys_factor": 89.0, "classical_barrier_to_nonradiative_capture_eV": 0.05, "emission_peak_if_radiative_eV": null, "emission_width_at_300_K_eV": null}}, "structure": {"cell": {"a": 4.585, "c": 22.399}, "sites": [["Mg", "3a", 0, 0, 0], ["Cd", "3a", 0, 0, 0.4986], ["Te", "3a", 0, 0, 0.3725], ["Te", "3a", 0, 0, 0.8755]], "relaxed_in": "r²SCAN+rVV10", "starting_structure": "a calculated one from the Alexandria database"}, "ground_state": {"method": "r²SCAN+rVV10", "program": "our DFT code", "energy_above_hull_meV_per_atom": 2, "magnetic_order": "none"}, "notes_on_the_results": {"notes": ["Aligned by the mean electrostatic potential, HSE06's valence-band top lies 0.25 eV below r²SCAN+rVV10's, and its conduction-band bottom 0.13 eV above r²SCAN+rVV10's, whose gap is 1.84 eV with the supercell's settings. These values leave out spin–orbit coupling, which narrows the ground state's gap by 0.26 eV. Unless it is said below, a deep level stays put while those edges move, so its depth changes by that edge's shift.", "At a charge of −1, with one unpaired electron and 53% of the atoms' spin on two Cd and one Mg, it has 3 Cd at 2.71 to 2.87 Å and 1 Mg at 2.77 Å, where Te had 1 Mg at 2.79 Å and 3 Cd at 2.82 Å, and lies 0.5 Å off the site, and 2 Cd atoms have moved 0.9 Å off their sites. At a charge of 0, it has 3 Cd at 2.71 to 2.86 Å and 1 Mg at 3.02 Å, where Te had 1 Mg at 2.79 Å and 3 Cd at 2.82 Å, and lies 0.4 Å off the site, and 2 Cd atoms have moved 0.9 to 1.0 Å off their sites. At a charge of +1, with one unpaired electron and 59% of the atoms' spin on three Cd, it has 3 Cd at 2.82 to 3.15 Å, where Te had 1 Mg at 2.79 Å and 3 Cd at 2.82 Å (of which 1 Mg is now 3.48 Å away), and lies 0.3 Å off the site. At a charge of +2, it has 2 Cd at 3.04 Å, 1 Mg at 3.13 Å and 3 Te at 3.48 to 3.52 Å, where Te had 1 Mg at 2.79 Å and 3 Cd at 2.82 Å (of which 1 Cd is now 4.94 Å away), and lies 1.5 Å off the site.", "At a charge of −2 it or the atoms near it can rearrange, but the best such structure that was found misses being stable by 0.23 eV where it comes nearest: it has 3 Cd at 2.61 to 2.71 Å and 1 Mg at 2.87 Å, where Te had 1 Mg at 2.79 Å and 3 Cd at 2.82 Å, and lies 0.7 Å off the site, and 2 Cd atoms have moved 1.1 Å off their sites.", "These energies put the crystal 2 meV per atom above its competing phases of other formulas, which is within the functional's error, so it is taken as level with them, which narrows the chemical potentials' range or fixes them.", "At a charge of +1 the defect can capture an electron from the conduction-band bottom, which frees 1.19 eV. The atoms then move, by 21.4 amu^½ Å in mass-weighted distance, and give 0.78 eV to phonons, so the emission peaks at 0.41 eV. Of that relaxation, 0.08 eV is the correction for the cell's size, mostly for the ions' polarisation beyond it. The motion and its forces are only those within the cell. By the forces that set off that motion, the phonons' mean energy is 9 meV, and so the Huang–Rhys factor is 89. That makes the band 0.20 eV wide at half its height in the cold, and 0.48 eV at 300 K. The two states' parabolas cross 0.05 eV up, which is the classical barrier to capture without light. Any error in HSE06's gap passes into these energies. Stiff modes rule the phonons' mean energy, so the Huang–Rhys factor is a lower bound. By these energies so much of what the capture frees goes to phonons that it would hardly give light, so its peak and width are only for information. In our tests in GaN, this method's emission peaks were 0.15 to 0.9 eV too low.", "With the Fermi level at the valence-band top, the formation energy is 12.72 eV at a charge of −4. By these runs that charge is never stable, and in a larger cell the defect may not keep it.", "The size correction reaches 1.8 eV, so the energy at a charge of −3 is less sure. The charge +1 is stable by only 0.02 eV, which is within this method's error, so it may not be stable at all. Only the nearest neighbours are listed, so longer bonds may be left out."]}, "run_times": {"this_property": ["Our DFT code, r²SCAN single point, 2 runs (4 atoms): 4 s (64 k-points) and 8 s (256 k-points) on 4 vCPUs (AMD EPYC).", "Our DFT code, r²SCAN single point with band energies, 3 runs (4 atoms): from 4 s (196 k-points, bands at 4 k-points) to 11 s (64 k-points, bands at 68 k-points) on 4 vCPUs (AMD EPYC), summing to 20 s.", "Our DFT code, HSE06 single point (4 atoms, 64 k-points): 15 s on 16 vCPUs (AMD EPYC).", "Our DFT code, r²SCAN DFPT Γ-point phonons, permittivity and Born charges with their ground state (4 atoms, 108 k-points, 500-point k-mesh for the density and further k-points of its own for the field's response): 48 s on 4 vCPUs (AMD EPYC).", "pydefect, finite-size charge corrections, 29 runs: 2 to 4 s each on 4 vCPUs (AMD EPYC), summing to 78 s.", "Its runs, timed or not, include those on the perfect crystal, and any on an element, but not those behind its hull of competing phases."]}}